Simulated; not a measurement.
{"formula": "YbNi2Si2", "space_group": "I4/mmm", "property": "Bader charges", "method": {"name": "r²SCAN, with Bader's analysis of the density", "program": "our DFT code", "known_error": "In our tests on over 100 crystals, our DFT code's and VASP's mean charges of an element differed by 0.01 e in the median, and by about 0.3 e at most, in perchlorates, where our DFT code's match a calculation with all the electrons."}, "notes": ["A Bader charge is not an oxidation state: in a salt it's usually smaller, and in an alloy it also counts how the atoms share the space.", "Our own script averages the atoms' charges, and gives any maximum of the density on a bond between two like atoms of a non-metal or metalloid to those atoms.", "Electrons between the atoms, as in an electride, count as an atom's unless the density has a maximum there.", "The values leave out spin–orbit coupling.", "The remaining notes are on the crystal's structure and ground state.", "r²SCAN binds trivalent Yb too weakly, by about 0.6 eV for each Yb atom beyond its usual error, and divalent YbCl₂ by 0.4, in our tests against measurement. It also puts Yb's filled 4f levels too high, which narrows the gap of a compound of divalent Yb or closes it."], "caution": "The crystal's structure or ground state is in some doubt; see the notes after the results.", "values": {"mean_charges_e": {"Yb": 1.5, "Ni": -0.59, "Si": -0.16}, "mean_basin_volumes_Å3": {"Yb": 14.5, "Ni": 13.9, "Si": 15.5}}, "structure": {"cell": {"a": 3.922, "c": 9.527}, "sites": [["Yb", "2a", 0, 0, 0], ["Ni", "4d", 0, 0.5, 0.25], ["Si", "4e", 0, 0, 0.3721]], "relaxed_in": "r²SCAN", "starting_structure": "a calculated one from the Materials Project"}, "ground_state": {"method": "r²SCAN", "program": "our DFT code", "energy_above_hull_meV_per_atom": 0, "magnetic_order": "antiferromagnetic", "kind_of_order_is_decided_in_this_method": false}, "notes_on_the_results": {"notes": ["The remaining notes are on the crystal's structure and ground state.", "The magnetic order is undecided, since the lowest states are too close to rank with confidence. DFT often gives a metal weak moments that the real one lacks, so this one's may not be real.", "Spin–orbit coupling takes the ground state's density of states at the Fermi level from 1.10 to 1.44 per eV per atom. So large a change may come from a sharp peak, and is then unreliable.", "Spin–orbit coupling takes the ground state's largest spin moment from 0.32 to 0.16 μB."]}, "run_times": {"this_property": ["Our DFT code, r²SCAN single point with Bader charges (10 atoms, 600 k-points, spin-polarised): 91 s on 4 vCPUs (AMD EPYC)."]}}